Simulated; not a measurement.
{"material": "amorphous SiO₂/largely crystalline HfO₂ with an oxide layer of 75% V and 25% Mg", "family": "dipole layers between amorphous silica and largely crystalline hafnia", "design": {"dopant": "Mg", "codopant": "V", "share": 75}, "added_cations_1e14_per_cm2": {"Mg": 1.81, "V": 5.44}, "method": "Learned potentials made this structure. NEP89 quenched the two films, and PET-MAD relaxed them, and then, with every mass set to 25 u, melted the middle of the stack at 5000 K, held it at 3200 K for 4.5 ps, cooled it to 1400 K in 9 ps and then to 100 K, and relaxed it. r²SCAN at 500 eV (PAW, Γ point, dipole correction) then relaxed it for up to 12 steps, towards 0.12 eV/Å. Atoms tagged 0 stayed where the potentials put them, and those tagged 2 moved as one body. The undoped stacks' and crystalline oxides' values were calculated beforehand in the DFT code, with the same PAW files. A threshold shift is the vacuum step of a blank, which is the same stack with a layer of HfO₂, less this stack's.", "check_against_measurements": "This method missed its check: for six elements, differences between mean shifts were 0.32 V off, where 0.25 was allowed and predicting no change gives 0.44. That supports a large change's direction, and not its size. The other quantities are unchecked. No measured shift was compared for V.", "limits": "There is no silicon channel, gate metal or fixed charge, and the layer was put at the interface by hand. The potentials have no explicit long-range electrostatics. PET-MAD's energies favour large dipoles more than r²SCAN's do, so it probably exaggerates differences between layers. The slab's free faces can set its gap. The melt's height is fixed by an assumed volume for each oxide, which the added thickness mostly repeats.", "note": "This is one small glass. Its step scatters from glass to glass by 0.6 to 1.2 V, depending on the layer, so only the mean of many is a prediction. A state's shares are as the DFT code divides it among the atoms, and another division would give other shares.", "zero_of_the_shifts": "The blank only adds HfO₂ to HfO₂, which should shift nothing, yet its vacuum step lies 0.26 ± 0.05 V from that of the stack with no layer, for an unknown cause. So the zero of these shifts is unsure by about that much, and those from the blank were mostly more negative than the measured ones. This layer's mean shift is negative from the blank and positive from the stack with no layer, so the calculation doesn't show which way it moves a threshold.", "threshold_shift_of_all_cells_V": {"mean": -0.154, "standard_error": 0.07, "cells": 122, "mean_from_the_stack_with_no_layer": 0.121}, "r2SCAN": {"vacuum_step_hafnia_less_silica_eV": -1.653, "slab_gap_eV": 1.386, "highest_filled_state_shares": {"Si": 0.04, "O": 0.94, "Hf": 0.0, "V": 0.0, "Mg": 0.02}, "lowest_empty_state_shares": {"Si": 0.0, "O": 0.27, "Hf": 0.0, "V": 0.73, "Mg": 0.0}, "threshold_shift_V": 0.037, "largest_force_left_eV_per_angstrom": 0.063, "dopants": {"Mg": {"effective_coordination_number": 3.37, "oxygen_bond_angstrom": 1.968, "share_of_its_oxygens_on_Si": 0.43, "share_of_its_oxygens_on_Hf": 0.0}, "V": {"effective_coordination_number": 3.74, "oxygen_bond_angstrom": 1.71, "share_of_its_oxygens_on_Si": 0.25, "share_of_its_oxygens_on_Hf": 0.35}}, "Si_O_Si_bridges": 44, "oxygens_on_one_Si": 8, "O_O_bonds": 0}, "structure_from_the_learned_potentials": {"cell_angstrom": [10.5, 10.5, 29.0], "elements": "Si O Si O O O O O O Si O O O O Si Si O Si O Si O O O O Si O Si Si O O Si O O Si Si Si O O O Si O Si O O O Si Si Si Si O O O O O O O O O O O Si Si O O Si O O Si O O O O Hf O O O O O O O O O O O Hf Hf Hf O Hf O O O O O Hf Hf O O Hf O Hf O O O Hf O O O O Hf Hf O O Hf O O O O Hf Hf O O Hf Hf O O Hf O O Hf O O O Hf Hf O O O Hf O Hf O Hf O O O V O O O Mg V O O V O O O O V O O Mg O O V V O O", "tags": "1110101011001010111000011000011000001001101011011110011011100010000111001111212221121112122211122121222212112221222121112112111221111221122122221111111111111111111111111", "positions_angstrom": [[5.256, 9.108, 11.512], [9.393, 2.473, 10.287], [1.915, 0.01, 9.586], [9.895, 1.526, 5.944], [5.815, 3.703, 12.044], [2.95, 8.216, 5.222], [0.676, 4.975, 16.485], [3.954, 6.67, 8.647], [7.095, 2.697, 9.589], [7.979, 1.634, 10.496], [7.539, 0.433, 5.176], [5.524, 9.154, 5.147], [1.771, 7.247, 11.45], [8.316, 4.594, 7.588], [7.006, 7.519, 13.08], [4.426, 3.384, 8.47], [3.349, 2.58, 12.406], [7.231, 4.138, 8.815], [1.464, 2.872, 10.459], [0.412, 2.685, 6.487], [1.203, 8.597, 7.134], [1.874, 0.763, 8.112], [1.94, 2.366, 6.071], [10.093, 6.021, 11.228], [9.38, 5.837, 12.665], [10.326, 4.081, 5.922], [7.068, 9.426, 5.618], [8.041, 10.284, 8.217], [0.317, 2.795, 8.116], [5.136, 8.779, 9.91], [1.968, 1.918, 11.705], [9.375, 7.399, 7.168], [2.1, 6.208, 6.717], [9.219, 7.242, 5.55], [4.06, 9.236, 5.877], [2.875, 1.327, 6.922], [0.825, 1.698, 12.756], [3.12, 4.274, 8.142], [8.546, 5.795, 5.225], [6.921, 4.847, 11.722], [6.332, 6.136, 12.516], [1.636, 7.568, 5.944], [3.835, 5.9, 16.377], [5.764, 4.244, 8.117], [7.235, 5.148, 10.136], [4.303, 3.55, 11.504], [8.265, 1.59, 6.053], [3.992, 8.326, 8.879], [0.656, 6.813, 10.314], [4.352, 2.971, 10.02], [7.805, 0.117, 9.787], [0.289, 7.352, 5.017], [3.415, 0.221, 5.878], [10.318, 5.449, 13.92], [2.585, 9.024, 9.406], [9.588, 9.929, 7.881], [8.596, 7.18, 13.109], [7.893, 1.553, 12.066], [4.767, 10.437, 12.125], [7.849, 1.303, 7.632], [10.303, 8.498, 7.931], [2.657, 5.803, 8.191], [1.426, 5.902, 9.242], [7.112, 9.356, 7.25], [8.732, 4.411, 6.044], [4.313, 8.902, 7.428], [8.168, 8.371, 5.016], [0.282, 2.153, 9.588], [0.372, 0.503, 9.873], [10.467, 8.025, 9.489], [4.19, 2.051, 7.568], [7.878, 3.098, 5.551], [4.284, 9.771, 18.618], [4.107, 3.167, 19.72], [9.497, 8.72, 18.272], [9.646, 6.039, 18.386], [0.767, 4.254, 23.983], [8.392, 4.948, 16.236], [4.268, 4.255, 23.983], [0.768, 9.504, 23.984], [9.52, 1.845, 21.974], [4.246, 0.669, 20.348], [2.926, 6.191, 13.826], [7.768, 9.502, 23.983], [7.791, 9.911, 18.535], [4.536, 4.76, 18.489], [6.078, 7.338, 19.87], [4.27, 9.503, 23.983], [2.537, 7.207, 19.812], [6.019, 9.82, 22.164], [6.017, 1.847, 21.974], [9.52, 9.82, 22.163], [7.82, 8.565, 20.15], [7.385, 9.756, 16.472], [0.694, 4.641, 18.654], [2.518, 8.353, 23.554], [4.265, 7.063, 23.921], [2.567, 5.548, 18.548], [9.519, 3.103, 23.556], [6.484, 3.627, 18.914], [4.269, 5.688, 22.453], [7.771, 4.254, 23.984], [7.771, 7.061, 23.924], [4.27, 1.813, 23.93], [9.55, 7.404, 19.862], [2.518, 4.572, 22.165], [4.229, 8.408, 20.11], [4.282, 7.826, 12.116], [9.519, 4.567, 22.161], [6.019, 3.103, 23.557], [9.519, 8.352, 23.555], [7.768, 0.973, 20.22], [0.769, 7.061, 23.928], [4.27, 0.441, 22.458], [2.513, 7.099, 21.97], [4.41, 5.909, 20.279], [0.769, 1.812, 23.929], [9.588, 0.677, 18.326], [7.881, 4.983, 18.296], [0.764, 9.832, 18.508], [2.52, 1.85, 21.975], [6.399, 7.959, 14.526], [9.652, 1.94, 19.841], [2.519, 3.105, 23.558], [0.762, 0.636, 20.281], [2.581, 0.483, 18.442], [2.484, 1.955, 19.785], [6.02, 4.57, 22.165], [6.02, 7.096, 21.972], [5.863, 1.962, 19.833], [7.786, 5.956, 20.22], [0.764, 5.924, 20.325], [1.726, 7.354, 15.757], [7.77, 0.438, 22.456], [0.768, 5.69, 22.454], [5.741, 0.137, 14.656], [1.194, 9.904, 16.43], [7.769, 1.811, 23.926], [0.77, 0.44, 22.457], [4.466, 3.385, 16.931], [7.771, 5.687, 22.454], [9.522, 7.096, 21.972], [6.019, 8.353, 23.553], [2.52, 9.824, 22.166], [2.618, 0.628, 10.899], [6.084, 6.057, 18.192], [2.464, 5.763, 15.56], [2.823, 9.421, 14.398], [1.949, 2.938, 17.79], [8.367, 4.548, 12.459], [3.977, 0.56, 13.75], [2.49, 8.972, 15.938], [2.549, 8.468, 18.15], [9.279, 3.526, 18.67], [2.995, 2.8, 16.324], [4.35, 9.282, 16.5], [3.25, 1.414, 15.477], [0.86, 3.181, 20.079], [2.496, 3.98, 15.142], [3.177, 6.575, 12.218], [5.915, 0.674, 18.362], [6.074, 8.702, 18.414], [9.466, 2.185, 12.99], [9.698, 3.009, 14.889], [6.743, 8.655, 11.975], [9.834, 4.56, 15.41], [6.0, 9.363, 15.606], [3.651, 5.083, 11.455], [0.842, 8.438, 20.029]]}, "structure_after_r2SCAN": {"cell_angstrom": [10.5, 10.5, 29.0], "elements": "Si O Si O O O O O O Si O O O O Si Si O Si O Si O O O O Si O Si Si O O Si O O Si Si Si O O O Si O Si O O O Si Si Si Si O O O O O O O O O O O Si Si O O Si O O Si O O O O Hf O O O O O O O O O O O Hf Hf Hf O Hf O O O O O Hf Hf O O Hf O Hf O O O Hf O O O O Hf Hf O O Hf O O O O Hf Hf O O Hf Hf O O Hf O O Hf O O O Hf Hf O O O Hf O Hf O Hf O O O V O O O Mg V O O V O O O O V O O Mg O O V V O O", "tags": "1110101011001010111000011000011000001001101011011110011011100010000111001111212221121112122211122121222212112221222121112112111221111221122122221111111111111111111111111", "positions_angstrom": [[5.427, 9.074, 11.405], [9.429, 2.411, 10.294], [1.989, 0.012, 9.586], [9.895, 1.526, 5.944], [5.851, 3.731, 12.046], [2.95, 8.216, 5.222], [1.044, 4.735, 16.315], [3.954, 6.67, 8.647], [7.135, 2.712, 9.605], [7.996, 1.622, 10.504], [7.539, 0.433, 5.176], [5.524, 9.154, 5.147], [1.804, 7.237, 11.444], [8.316, 4.594, 7.588], [7.192, 7.492, 13.018], [4.426, 3.384, 8.47], [3.371, 2.675, 12.372], [7.235, 4.146, 8.814], [1.485, 2.86, 10.455], [0.412, 2.685, 6.487], [1.203, 8.597, 7.134], [1.874, 0.763, 8.112], [1.94, 2.366, 6.071], [10.134, 5.956, 11.136], [9.492, 5.754, 12.595], [10.326, 4.081, 5.922], [7.068, 9.426, 5.618], [8.041, 10.284, 8.217], [0.317, 2.795, 8.116], [5.266, 8.741, 9.818], [2.056, 1.915, 11.682], [9.375, 7.399, 7.168], [2.1, 6.208, 6.717], [9.219, 7.242, 5.55], [4.06, 9.236, 5.877], [2.875, 1.327, 6.922], [0.933, 1.573, 12.719], [3.12, 4.274, 8.142], [8.546, 5.795, 5.225], [6.979, 4.845, 11.713], [6.43, 6.145, 12.516], [1.636, 7.568, 5.944], [4.484, 5.881, 16.051], [5.764, 4.244, 8.117], [7.246, 5.164, 10.124], [4.353, 3.589, 11.475], [8.265, 1.59, 6.053], [4.038, 8.312, 8.87], [0.688, 6.819, 10.297], [4.401, 2.965, 10.012], [7.797, 0.112, 9.786], [0.289, 7.352, 5.017], [3.415, 0.221, 5.878], [10.524, 5.339, 13.766], [2.654, 9.02, 9.43], [9.588, 9.929, 7.881], [8.768, 7.124, 13.054], [7.925, 1.51, 12.076], [4.969, 10.431, 11.99], [7.849, 1.303, 7.632], [10.303, 8.498, 7.931], [2.657, 5.803, 8.191], [1.438, 5.902, 9.23], [7.112, 9.356, 7.25], [8.732, 4.411, 6.044], [4.313, 8.902, 7.428], [8.168, 8.371, 5.016], [0.317, 2.122, 9.583], [0.445, 0.472, 9.902], [10.495, 8.038, 9.49], [4.19, 2.051, 7.568], [7.878, 3.098, 5.551], [4.855, 9.679, 18.497], [4.664, 3.044, 19.561], [10.064, 8.615, 18.112], [10.192, 5.931, 18.225], [1.348, 4.126, 23.806], [8.767, 4.859, 16.119], [4.85, 4.127, 23.806], [1.349, 9.376, 23.806], [10.101, 1.717, 21.796], [4.824, 0.554, 20.181], [3.084, 6.14, 13.738], [8.35, 9.375, 23.805], [8.364, 9.808, 18.354], [5.105, 4.618, 18.33], [6.639, 7.228, 19.69], [4.851, 9.375, 23.806], [3.103, 7.061, 19.62], [6.6, 9.692, 21.986], [6.598, 1.719, 21.797], [10.101, 9.692, 21.985], [8.375, 8.445, 19.963], [7.964, 9.729, 16.305], [1.222, 4.511, 18.466], [3.099, 8.225, 23.377], [4.846, 6.935, 23.744], [3.115, 5.451, 18.227], [10.101, 2.976, 23.379], [7.015, 3.512, 18.747], [4.85, 5.56, 22.276], [8.352, 4.126, 23.807], [8.352, 6.934, 23.746], [4.851, 1.685, 23.753], [10.114, 7.29, 19.691], [3.1, 4.444, 21.988], [4.797, 8.274, 19.95], [4.389, 7.837, 12.005], [10.101, 4.44, 21.984], [6.6, 2.975, 23.38], [10.101, 8.224, 23.377], [8.337, 0.854, 20.038], [1.35, 6.934, 23.75], [4.852, 0.313, 22.28], [3.094, 6.971, 21.792], [4.927, 5.773, 20.089], [1.351, 1.685, 23.752], [10.168, 0.575, 18.156], [8.421, 4.869, 18.151], [1.315, 9.727, 18.365], [3.102, 1.723, 21.798], [6.693, 7.942, 14.497], [10.218, 1.828, 19.675], [3.1, 2.977, 23.381], [1.332, 0.519, 20.114], [3.15, 0.378, 18.281], [3.036, 1.844, 19.629], [6.601, 4.443, 21.988], [6.601, 6.968, 21.794], [6.432, 1.846, 19.67], [8.35, 5.84, 20.067], [1.37, 5.796, 20.13], [2.176, 7.182, 15.85], [8.351, 0.31, 22.279], [1.35, 5.562, 22.276], [6.218, 0.102, 14.536], [1.715, 9.783, 16.297], [8.35, 1.684, 23.748], [1.352, 0.312, 22.28], [4.981, 3.244, 16.784], [8.352, 5.559, 22.277], [10.103, 6.968, 21.794], [6.6, 8.225, 23.376], [3.101, 9.696, 21.989], [2.749, 0.667, 10.846], [6.624, 5.943, 18.046], [2.999, 5.67, 15.506], [3.361, 9.149, 14.35], [2.463, 2.804, 17.672], [8.422, 4.522, 12.427], [4.37, 0.347, 13.727], [2.996, 8.792, 15.913], [3.136, 8.361, 17.989], [9.814, 3.416, 18.532], [3.491, 2.672, 16.208], [4.862, 9.279, 16.401], [3.665, 1.3, 15.32], [1.412, 3.072, 19.926], [3.01, 3.895, 15.09], [3.267, 6.601, 12.14], [6.47, 0.577, 18.19], [6.636, 8.593, 18.221], [9.574, 1.968, 12.978], [9.959, 2.874, 14.782], [6.899, 8.611, 11.905], [10.182, 4.423, 15.265], [6.493, 9.372, 15.542], [3.745, 5.142, 11.339], [1.421, 8.311, 19.854]]}, "run_times": ["melt and quench of 2 cells with the learned potential PET-MAD, 64 runs (169 atoms): 4,422 to 5,879 s each on 4 vCPUs (AMD EPYC).", "r²SCAN relaxation, 128 runs (169 atoms): 109 to 1,428 s each on 16 vCPUs (AMD EPYC, Intel Xeon).", "HSE06 single point, 4 runs (169 atoms): 686 to 1,022 s each on 16 vCPUs (AMD EPYC)."]}